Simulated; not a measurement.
{"series": "Guests put into the same voids of amorphous Ta₄N, in which only the guest changes", "guest": "Zr", "host": "amorphous Ta₄N", "what": "One extra Zr atom, put in turn into each cell's roomiest void and the roomiest that lies 4.5 Å or more from that, and the lowest way that was found out of the place in which it comes to rest. That can be the site of a host atom, which it has pushed away. These are single hops, often uphill or with neighbours moving too, and not a path across the film.", "method": "Plane-wave PAW DFT in our DFT code, in neutral cells at the host's own lattice, with a Gaussian smearing of 0.1 eV and no vibrational terms. r²SCAN relaxed the atoms to about 0.025 eV/Å, and ran climbing-image elastic bands to 0.06, at the one k-point (¼, ¼, ¼) and without the program's default test that a top has only one unstable direction. Its energies are single points with a search for lower electronic states, on a shifted 2×2×2 mesh, with a smooth cutoff centred on 510 eV, and are extrapolated to no smearing. PBEsol and RPBE have the same structures, scaled to the host's volume in that functional, with no relaxation or search of their own, so a very low barrier can come out negative. They start from r²SCAN's state, or for a foreign guest from V to Ni afresh, with a moment on it.", "search": "The learned potential PET-MAD-S 1.6 let the guest fall, up to six times, to any lower state that it found within 2 Å or behind a barrier under 0.3 eV. It then pulled it in up to 16 directions until it rested in a well 2 Å or more away, and relaxed up to six of those paths. r²SCAN ran up to four of the lowest. From r²SCAN's start, another learned potential then made bands to up to 32 points around the guest, and r²SCAN ran up to three of the lowest. Where r²SCAN met a lower start, both searches proposed again from there, for up to six rounds in all. r²SCAN's lowest band from the last start that moves the guest 1.8 Å or more is given, with any that ends in a well preferred. In 3 of the voids a like guest's result pointed to a much lower path or site, so its path, or its whole structure with this guest in its place, was tried too, with more rounds from any lower start. ", "definitions": "The solution energy is the cell's with the guest, less the host's and that of an atom of the guest's element. Where the host relaxed to a lower state once the guest was taken out, that state is the reference (host_settled_by_eV). The barrier is the path's top over its start, and the top over the element is the sum of those two. Any settling of the glass along the path counts in its top and end. An element's reference is its crystal, relaxed in each functional: hexagonal close-packed Zr. A rate is (kT/h) exp(−barrier/kT), with that prefactor assumed, for a guest that is already at the start. It ignores the hop back, and so is no rate of diffusion. Neighbours lie within 0.45 Å of the sum of the two covalent radii. Charges and volumes are Bader's, and are null where the program warned of unstable basins at or beside the guest, and for Be, whose charges proved erratic. Moments are Hirshfeld's, and in a host that is otherwise no magnet a small one on the cell alone may be an artefact. atoms_near lists those within 3.6 Å of the guest, by their x, y and z from it in Å. band is at the one k-point, and gives each image's distance of the guest from its start in Å, and its energy in eV. Of the other bands, an unfinished one was usually stopped as too high, so its top is no saddle, and one to no well ends under 0.05 eV below its top. band's_warnings are the program's own codes. estimated_change_at_a_relaxed_volume_eV comes from the pressures and the bulk modulus, and isn't included in any value.", "lab_check": "This missed its check. It rests on three loose measurements of Cu's activation energy, with a mark of 25% on average. The last probably includes the energy of solution, and our mean top over the element is 58% under it. We found no value that we could use for amorphous Ta–N, Ta–Si–N, Ti–Si–N, W–N or a carbide. In 32 scored cases in metallic glasses the same barrier was on average 53% off, and too low in all. So these single hops' barriers and rates shouldn't be taken for those of long-range diffusion. No solution energy was checked.", "known_errors": "Sites differ, so in nitrides and carbides a case's mean solution energy has a standard error of about 0.24 eV (34% of its typical size), and its mean barrier one of 0.23 eV (18%). In other hosts those are 0.16 eV (26%) and 0.18 eV (16%). A missed path leaves a barrier too high, and a missed site leaves a solution energy too high and usually its barrier too low. A settling of the glass that no run exposed counts as binding, and leaves a solution energy too low. The later rounds of the search lowered the first round's top by over 0.1 eV in 161 of 791 voids. In 5% of hops the motion across the top is chiefly the host's, so the barrier of the guest's own step may differ. In 15 cases, a search twice as hard from another seed moved 90 solution energies by a mean of 0.24 eV (31% of their mean size): 22 down and 14 up by over 0.1 eV, and at worst by 2.0. It moved 88 barriers by a mean of 0.29 eV (22% of their mean size): 22 down and 24 up by over 0.1 eV, and at worst by 2.5. It moved those 15 cases' mean barriers by a mean of 0.16 eV (12% of their mean size). Going from the one k-point to the mesh moved 1309 barriers of voids and vacancies by a mean of 0.05 eV (5% of their mean size), and a 3×3×3 mesh then moved 16 voids' barriers by a mean of 0.02 eV (1% of their mean size). VASP's r²SCAN, on the same structures, differed from 23 barriers by a mean of 0.005 eV (0.5% of their mean size). The test of a top's order left 13 voids' barriers unchanged, 12 of them in metallic glasses. Three more, in trial cells of nitrides, gave no comparison, as the repeat found a lower start. No larger cell was tried.", "the_host": {"cells": "3 periodic cells with no surface, chosen from four or five for a low energy and no strong Bragg peak, though so small a cell can be partly ordered or demixed. Learned potentials quenched them from the melt (NEP89, under 1 GPa, at about 200 K/ps; PET-MAD-S 1.6 at about 300 K/ps), with springs to keep hot anions from pairing. The learned PET-MAD-S 1.6 annealed each briefly and kept whichever of 650 or more local disturbances, swaps of unlike atoms among them, lowered it, and r²SCAN relaxed it to about zero stress. Such a glass can still settle further, and a deposited film can be more porous, less pure or crystalline.", "atoms_in_a_cell": {"N": 20, "Ta": 80}, "in_r²SCAN_without_spin": {"density_g_cm3": 15.5, "one_cell's_rough_bulk_modulus_GPa": 220, "states_at_the_Fermi_level_per_eV_and_atom": 0.56, "mean_Bader_charges_e": {"N": -1.79, "Ta": 0.45}}}, "over_the_voids": {"solution_energy_eV": {"count": 6, "mean": {"r²SCAN": 0.06, "PBEsol": -0.04, "RPBE": 0.12}, "r²SCAN's_range": [-0.48, 0.76], "r²SCAN's_standard_error": 0.22, "methods'_agreement_beyond_0.05_eV": {"on_each_member's_sign": {"agree": 5, "disagree": 1}, "on_each_pair's_order": {"agree": 14, "disagree": 0, "too_close_to_tell": 1}}}, "barrier_eV": {"count": 6, "mean": {"r²SCAN": 2.24, "PBEsol": 2.19, "RPBE": 2.06}, "r²SCAN's_range": [1.33, 2.73], "r²SCAN's_standard_error": 0.23, "methods'_agreement_beyond_0.05_eV": {"on_each_member's_sign": {"agree": 6, "disagree": 0}, "on_each_pair's_order": {"agree": 13, "disagree": 0, "too_close_to_tell": 2}}}, "top_over_the_element_eV": {"count": 6, "mean": {"r²SCAN": 2.3, "PBEsol": 2.16, "RPBE": 2.17}, "r²SCAN's_range": [1.5, 2.86], "r²SCAN's_standard_error": 0.21, "methods'_agreement_beyond_0.05_eV": {"on_each_member's_sign": {"agree": 6, "disagree": 0}, "on_each_pair's_order": {"agree": 15, "disagree": 0}}}}, "voids": [{"cell": 1, "solution_energy_eV": {"r²SCAN": -0.39, "PBEsol": -0.42, "RPBE": -0.31}, "barrier_eV": {"r²SCAN": 1.88, "PBEsol": 1.8, "RPBE": 1.76}, "top_over_the_element_eV": {"r²SCAN": 1.5, "PBEsol": 1.38, "RPBE": 1.45}, "end_over_start_eV": {"r²SCAN": 0.75, "PBEsol": 0.67, "RPBE": 0.83}, "log10_of_the_hop's_rate_per_s": {"100 °C": {"r²SCAN": -12.6, "PBEsol": -11.4, "RPBE": -10.9, "spread": 1.7}, "400 °C": {"r²SCAN": -1.0, "PBEsol": -0.3, "RPBE": 0.0, "spread": 1.0}}, "in_r²SCAN": {"start's_distance_from_the_void_Å": 0.8, "at_the_start": {"neighbours": {"N": {"count": 3, "shortest_Å": 2.29, "mean_Å": 2.46}, "Ta": {"count": 12, "shortest_Å": 2.71, "mean_Å": 3.07}}, "charge_e": 1.11, "volume_Å³": 13.9, "moment_μB": 0.0, "atoms_near": "N -1.71 1.12 1.03; N 0.94 -0.04 -2.10; Ta -1.12 -2.31 0.87; N 0.99 0.87 2.45; Ta -1.20 2.49 -0.42; Ta 1.59 2.26 0.65; Ta 2.69 -0.37 -0.84; Ta -1.10 0.20 -2.63; Ta -3.06 0.21 -0.33; Ta 1.29 -1.25 2.52; Ta -1.17 0.32 2.91; Ta 0.65 -2.14 -2.30; Ta 1.71 -2.82 0.14; Ta 1.29 2.10 -2.20; N -0.77 -1.84 2.88"}, "host_atoms_displaced_over_1_Å_at_the_start": {"N": 1}, "rise_in_the_cell's_pressure_on_insertion_GPa": 2.72, "estimated_change_at_a_relaxed_volume_eV": {"solution_energy": -0.16, "barrier": -0.07}, "at_the_top": {"neighbours": {"N": {"count": 2, "shortest_Å": 2.26, "mean_Å": 2.37}, "Ta": {"count": 12, "shortest_Å": 2.71, "mean_Å": 3.11}}, "charge_e": 1.07, "volume_Å³": 14.9, "moment_μB": 0.0, "atoms_near": "N 0.26 0.02 -2.24; N 0.40 0.78 2.33; Ta 0.87 2.47 0.69; Ta -1.71 -2.20 0.64; Ta 2.26 -0.09 -1.87; Ta 0.66 -1.35 2.55; Ta 1.24 -2.69 -0.04; Ta -1.94 2.24 -0.20; Ta -1.76 0.06 -2.59; Ta -1.91 0.32 2.50; Ta 0.40 2.23 -2.21; Ta -0.01 -2.17 -2.35; Ta -3.47 -0.18 -0.42; N -1.39 -1.82 2.73"}, "moving_most_across_the_top": "Ta, 2.9 Å from the guest", "at_the_end": {"neighbours": {"N": {"count": 1, "shortest_Å": 2.24, "mean_Å": 2.24}, "Ta": {"count": 13, "shortest_Å": 2.74, "mean_Å": 3.22}}, "charge_e": 1.25, "volume_Å³": 15.0, "moment_μB": 0.0}, "jump_Å": 2.3, "neighbours_left_behind": 6, "other_atoms_that_moved_over_1_Å": ["Ta 2.4", "Ta 1.7", "Ta 1.4", "N 1.1"], "band": [[0.0, 0.0], [0.3, 0.76], [0.5, 0.8], [0.7, 1.75], [0.9, 1.53], [1.2, 0.92], [1.2, 0.51], [1.2, 0.37], [1.9, 0.6], [2.3, 0.66], [2.3, 0.82]], "band's_warnings": ["neb_end_point"], "other_bands'_tops_eV": ["2.62", "2.80 (unfinished)", "3.00 (unfinished)", "4.04 (unfinished)", "4.37 (unfinished)"], "moved_with_spin": false, "rise_in_the_cell's_pressure_from_start_to_top_GPa": 0.51}}, {"cell": 1, "solution_energy_eV": {"r²SCAN": -0.48, "PBEsol": -0.6, "RPBE": -0.37}, "barrier_eV": {"r²SCAN": 2.73, "PBEsol": 2.68, "RPBE": 2.54}, "top_over_the_element_eV": {"r²SCAN": 2.26, "PBEsol": 2.09, "RPBE": 2.18}, "end_over_start_eV": {"r²SCAN": 2.12, "PBEsol": 2.09, "RPBE": 1.95}, "log10_of_the_hop's_rate_per_s": {"100 °C": {"r²SCAN": -24.0, "PBEsol": -23.4, "RPBE": -21.5, "spread": 2.5}, "400 °C": {"r²SCAN": -7.3, "PBEsol": -7.0, "RPBE": -5.9, "spread": 1.4}}, "in_r²SCAN": {"start's_distance_from_the_void_Å": 0.9, "at_the_start": {"neighbours": {"N": {"count": 1, "shortest_Å": 2.51, "mean_Å": 2.51}, "Ta": {"count": 13, "shortest_Å": 2.73, "mean_Å": 3.1}}, "charge_e": 1.0, "volume_Å³": 14.9, "moment_μB": 0.0, "atoms_near": "N -0.25 -2.49 0.15; Ta -2.02 1.85 0.07; Ta 1.85 0.43 -2.13; Ta 1.35 0.18 2.52; Ta -2.32 -1.68 0.27; Ta 2.08 -2.04 -0.21; Ta -1.76 0.16 2.47; Ta 1.69 2.61 -0.14; Ta -0.56 2.04 -2.29; Ta -0.11 -2.42 -1.98; Ta 3.20 0.36 0.44; Ta -0.22 -2.42 2.27; Ta -2.95 -0.02 -1.86; N 1.92 -1.82 -2.32; Ta -0.27 2.98 1.95"}, "host_atoms_displaced_over_1_Å_at_the_start": {"N": 1, "Ta": 2}, "rise_in_the_cell's_pressure_on_insertion_GPa": 1.88, "estimated_change_at_a_relaxed_volume_eV": {"solution_energy": -0.08, "barrier": -0.1}, "at_the_top": {"neighbours": {"N": {"count": 2, "shortest_Å": 2.2, "mean_Å": 2.31}, "Ta": {"count": 11, "shortest_Å": 2.72, "mean_Å": 3.13}}, "charge_e": 1.25, "volume_Å³": 15.0, "moment_μB": 0.0, "atoms_near": "N -1.58 -1.52 0.13; N 0.52 -0.55 -2.29; Ta 2.09 1.63 0.57; Ta -1.43 -1.34 -2.05; Ta 0.65 1.76 -2.14; Ta 0.08 1.42 2.52; Ta -1.46 -1.31 2.33; Ta 2.96 -0.87 0.12; Ta 1.47 -1.03 2.53; Ta -3.15 -0.15 0.16; Ta -0.28 -3.22 0.34"}, "moving_most_across_the_top": "the guest", "at_the_end": {"neighbours": {"N": {"count": 2, "shortest_Å": 2.17, "mean_Å": 2.2}, "Ta": {"count": 13, "shortest_Å": 2.76, "mean_Å": 3.17}}, "charge_e": 1.28, "volume_Å³": 14.2, "moment_μB": 0.0}, "jump_Å": 2.68, "neighbours_left_behind": 6, "other_atoms_that_moved_over_1_Å": ["Ta 2.5", "Ta 2.1", "N 1.1"], "band": [[0.0, 0.0], [0.2, 0.28], [0.4, 0.28], [0.5, 0.16], [0.5, 0.32], [0.6, 0.44], [0.9, 1.18], [1.2, 2.07], [1.7, 2.64], [2.2, 2.39], [2.7, 2.15]], "other_bands'_tops_eV": ["3.60 (unfinished)", "3.74 (unfinished)", "4.65 (unfinished)", "5.73 (unfinished)"], "moved_with_spin": false, "rise_in_the_cell's_pressure_from_start_to_top_GPa": 0.95}}, {"cell": 2, "solution_energy_eV": {"r²SCAN": 0.08, "PBEsol": -0.13, "RPBE": 0.08}, "barrier_eV": {"r²SCAN": 2.67, "PBEsol": 2.55, "RPBE": 2.42}, "top_over_the_element_eV": {"r²SCAN": 2.75, "PBEsol": 2.42, "RPBE": 2.5}, "end_over_start_eV": {"r²SCAN": 1.98, "PBEsol": 2.1, "RPBE": 1.73}, "log10_of_the_hop's_rate_per_s": {"100 °C": {"r²SCAN": -23.2, "PBEsol": -21.6, "RPBE": -19.9, "spread": 3.3}, "400 °C": {"r²SCAN": -6.8, "PBEsol": -6.0, "RPBE": -5.0, "spread": 1.8}}, "in_r²SCAN": {"start's_distance_from_the_void_Å": 0.2, "at_the_start": {"neighbours": {"N": {"count": 4, "shortest_Å": 2.19, "mean_Å": 2.33}, "Ta": {"count": 12, "shortest_Å": 2.72, "mean_Å": 3.15}}, "charge_e": 1.29, "volume_Å³": 13.1, "moment_μB": 0.0, "atoms_near": "N -1.80 -0.08 -1.25; N -0.47 1.74 1.27; N 0.96 -0.21 -2.16; N 2.04 0.89 1.23; Ta 2.31 1.00 -1.02; Ta -0.19 2.71 -0.53; Ta -1.94 -2.06 -0.33; Ta 2.00 -1.08 1.74; Ta 1.41 -2.13 -1.32; Ta -2.42 0.85 1.32; Ta 0.56 1.04 3.04; Ta -0.76 -1.11 -2.97; Ta -0.96 -1.34 2.90; N -2.78 -1.24 1.69; Ta -2.14 1.76 -2.23"}, "host_atoms_displaced_over_1_Å_at_the_start": {"N": 1}, "rise_in_the_cell's_pressure_on_insertion_GPa": 2.55, "estimated_change_at_a_relaxed_volume_eV": {"solution_energy": -0.15, "barrier": -0.23}, "at_the_top": {"neighbours": {"N": {"count": 1, "shortest_Å": 2.26, "mean_Å": 2.26}, "Ta": {"count": 10, "shortest_Å": 2.55, "mean_Å": 2.95}}, "charge_e": 0.83, "volume_Å³": 15.7, "moment_μB": 0.0, "atoms_near": "N 2.07 -0.15 -0.90; Ta -1.12 -1.91 1.27; Ta 2.08 -1.88 0.34; Ta -1.63 2.17 -0.77; Ta 1.36 1.78 -1.78; Ta 1.05 -1.35 -2.30; Ta 0.48 2.68 0.94; Ta -3.00 -0.24 0.08; Ta -1.47 0.95 2.61; Ta 2.93 0.96 0.66; Ta -1.90 -2.26 -1.66; N 0.51 1.97 2.78; N -2.99 -0.29 -1.89"}, "moving_most_across_the_top": "the guest", "at_the_end": {"neighbours": {"N": {"count": 2, "shortest_Å": 2.32, "mean_Å": 2.34}, "Ta": {"count": 12, "shortest_Å": 2.82, "mean_Å": 3.17}}, "charge_e": 1.12, "volume_Å³": 15.3, "moment_μB": 0.0}, "jump_Å": 2.98, "neighbours_left_behind": 8, "other_atoms_that_moved_over_1_Å": ["N 2.5", "Ta 2.3", "Ta 1.3", "Ta 1.1", "Ta 1.1"], "band": [[0.0, 0.0], [0.9, 0.73], [0.3, 0.23], [0.4, 1.36], [1.7, 2.69], [2.1, 2.41], [3.0, 1.82]], "other_bands'_tops_eV": ["3.94", "3.54 (unfinished)", "4.01 (unfinished)", "4.19 (unfinished)", "5.73 (unfinished)"], "moved_with_spin": false, "rise_in_the_cell's_pressure_from_start_to_top_GPa": 1.53}}, {"cell": 2, "solution_energy_eV": {"r²SCAN": 0.68, "PBEsol": 0.63, "RPBE": 0.68}, "barrier_eV": {"r²SCAN": 1.33, "PBEsol": 1.29, "RPBE": 1.26}, "top_over_the_element_eV": {"r²SCAN": 2.01, "PBEsol": 1.92, "RPBE": 1.94}, "end_over_start_eV": {"r²SCAN": 0.66, "PBEsol": 0.52, "RPBE": 0.56}, "log10_of_the_hop's_rate_per_s": {"100 °C": {"r²SCAN": -5.1, "PBEsol": -4.6, "RPBE": -4.1, "spread": 1.0}, "400 °C": {"r²SCAN": 3.2, "PBEsol": 3.5, "RPBE": 3.7, "spread": 0.5}}, "in_r²SCAN": {"start's_distance_from_the_void_Å": 0.4, "at_the_start": {"neighbours": {"Ta": {"count": 12, "shortest_Å": 2.55, "mean_Å": 2.97}}, "charge_e": 0.44, "volume_Å³": 15.3, "moment_μB": 0.0, "atoms_near": "Ta -2.37 -0.59 0.75; Ta -0.10 -2.33 -1.38; Ta -0.77 2.19 1.41; Ta 2.08 -0.06 -1.75; Ta 1.88 -1.85 1.01; Ta 2.29 1.24 1.20; Ta -2.16 1.54 -1.10; Ta 0.78 2.74 -0.71; Ta 0.62 -0.17 2.98; Ta -0.25 1.05 -3.06; Ta -0.87 -2.77 1.83"}, "host_atoms_displaced_over_1_Å_at_the_start": {}, "rise_in_the_cell's_pressure_on_insertion_GPa": 2.69, "estimated_change_at_a_relaxed_volume_eV": {"solution_energy": -0.17, "barrier": -0.07}, "at_the_top": {"neighbours": {"N": {"count": 1, "shortest_Å": 2.57, "mean_Å": 2.57}, "Ta": {"count": 14, "shortest_Å": 2.57, "mean_Å": 3.2}}, "charge_e": 0.91, "volume_Å³": 15.3, "moment_μB": 0.0, "atoms_near": "N 0.97 -1.97 -1.33; Ta -0.93 -2.39 -0.14; Ta 2.20 1.27 -0.53; Ta -0.05 2.92 0.15; Ta 1.11 -1.64 2.20; Ta -1.11 1.41 -2.40; Ta -2.65 1.58 -0.06; Ta 1.60 1.47 2.26; Ta -2.56 -0.43 1.80; Ta -0.05 -1.22 -2.98; Ta -1.31 2.18 2.40; Ta -3.00 -1.11 -1.45"}, "moving_most_across_the_top": "Ta, 2.6 Å from the guest", "at_the_end": {"neighbours": {"N": {"count": 1, "shortest_Å": 2.32, "mean_Å": 2.32}, "Ta": {"count": 14, "shortest_Å": 2.93, "mean_Å": 3.22}}, "charge_e": 1.26, "volume_Å³": 15.1, "moment_μB": 0.0}, "jump_Å": 2.22, "neighbours_left_behind": 5, "other_atoms_that_moved_over_1_Å": ["Ta 2.9", "Ta 1.9"], "band": [[0.0, 0.0], [0.3, 0.18], [0.6, 0.66], [0.9, 1.19], [1.2, 1.39], [1.5, 1.14], [1.7, 0.84], [1.9, 0.84], [2.2, 0.73]], "other_bands'_tops_eV": ["5.49 (unfinished)"], "moved_with_spin": false, "rise_in_the_cell's_pressure_from_start_to_top_GPa": 0.56}}, {"cell": 3, "solution_energy_eV": {"r²SCAN": -0.29, "PBEsol": -0.36, "RPBE": -0.1}, "barrier_eV": {"r²SCAN": 2.73, "PBEsol": 2.72, "RPBE": 2.39}, "top_over_the_element_eV": {"r²SCAN": 2.44, "PBEsol": 2.36, "RPBE": 2.28}, "end_over_start_eV": {"r²SCAN": 2.53, "PBEsol": 2.57, "RPBE": 2.18}, "log10_of_the_hop's_rate_per_s": {"100 °C": {"r²SCAN": -23.9, "PBEsol": -23.8, "RPBE": -19.3, "spread": 4.6}, "400 °C": {"r²SCAN": -7.3, "PBEsol": -7.2, "RPBE": -4.7, "spread": 2.6}}, "in_r²SCAN": {"start's_distance_from_the_void_Å": 0.8, "at_the_start": {"neighbours": {"N": {"count": 2, "shortest_Å": 2.17, "mean_Å": 2.19}, "Ta": {"count": 12, "shortest_Å": 2.75, "mean_Å": 3.07}}, "charge_e": 1.25, "volume_Å³": 13.7, "moment_μB": 0.0, "atoms_near": "N 2.11 -0.52 0.04; N -1.07 1.21 -1.50; Ta -1.39 -2.35 0.36; Ta 2.29 1.61 -0.09; Ta -2.19 0.13 1.92; Ta -0.12 1.98 2.15; Ta -0.91 -0.44 -2.81; Ta 1.61 -2.52 0.30; Ta -2.99 0.39 -0.90; Ta 0.81 1.69 -2.54; Ta -1.31 2.96 -0.38; Ta 2.28 -0.67 -2.24; Ta 2.37 -0.20 2.26; Ta -0.21 -1.82 2.80"}, "host_atoms_displaced_over_1_Å_at_the_start": {"N": 2, "Ta": 4}, "rise_in_the_cell's_pressure_on_insertion_GPa": 2.09, "estimated_change_at_a_relaxed_volume_eV": {"solution_energy": -0.09, "barrier": -0.11}, "at_the_top": {"neighbours": {"N": {"count": 2, "shortest_Å": 2.15, "mean_Å": 2.36}, "Ta": {"count": 12, "shortest_Å": 2.71, "mean_Å": 3.15}}, "charge_e": 1.35, "volume_Å³": 14.5, "moment_μB": 0.0, "atoms_near": "N 0.76 -2.00 0.25; N -2.22 -0.09 -1.29; Ta -0.61 0.23 -2.63; Ta -1.65 0.68 2.31; Ta 1.03 1.17 2.57; Ta 0.79 -1.71 2.38; Ta 0.89 -2.19 -1.96; Ta -0.63 2.84 1.01; Ta 0.56 2.46 -1.84; Ta 2.49 0.44 -1.92; Ta -2.75 1.70 -0.32; Ta 3.09 -0.19 1.11; Ta 2.20 2.48 0.38"}, "moving_most_across_the_top": "Ta, 3.3 Å from the guest", "at_the_end": {"neighbours": {"N": {"count": 1, "shortest_Å": 2.12, "mean_Å": 2.12}, "Ta": {"count": 12, "shortest_Å": 2.8, "mean_Å": 3.14}}, "charge_e": 1.32, "volume_Å³": 14.8, "moment_μB": 0.0}, "jump_Å": 2.43, "neighbours_left_behind": 7, "other_atoms_that_moved_over_1_Å": ["Ta 3.1", "Ta 2.2", "Ta 1.2"], "band": [[0.0, 0.0], [0.2, 0.14], [0.3, 0.25], [0.5, 0.62], [0.6, 1.02], [1.1, 1.69], [1.5, 2.22], [1.9, 2.51], [2.1, 2.87], [2.3, 2.63], [2.4, 2.52]], "other_bands'_tops_eV": ["5.07", "5.31 (unfinished)", "6.89 (unfinished)"], "moved_with_spin": false, "rise_in_the_cell's_pressure_from_start_to_top_GPa": 0.99}}, {"cell": 3, "took_the_site_of_a_host_atom": "Ta", "solution_energy_eV": {"r²SCAN": 0.76, "PBEsol": 0.67, "RPBE": 0.71}, "barrier_eV": {"r²SCAN": 2.1, "PBEsol": 2.12, "RPBE": 1.97}, "top_over_the_element_eV": {"r²SCAN": 2.86, "PBEsol": 2.79, "RPBE": 2.69}, "end_over_start_eV": {"r²SCAN": 0.3, "PBEsol": 0.42, "RPBE": 0.31}, "log10_of_the_hop's_rate_per_s": {"100 °C": {"r²SCAN": -15.4, "PBEsol": -15.8, "RPBE": -13.8, "spread": 2.0}, "400 °C": {"r²SCAN": -2.5, "PBEsol": -2.7, "RPBE": -1.6, "spread": 1.1}}, "in_r²SCAN": {"start's_distance_from_the_void_Å": 3.1, "at_the_start": {"neighbours": {"N": {"count": 1, "shortest_Å": 2.41, "mean_Å": 2.41}, "Ta": {"count": 12, "shortest_Å": 2.72, "mean_Å": 3.03}}, "charge_e": 0.92, "volume_Å³": 14.6, "moment_μB": 0.0, "atoms_near": "N -1.78 -0.71 -1.47; Ta -0.72 -2.49 -0.84; Ta -2.35 1.26 -0.69; Ta 0.51 2.44 -1.33; Ta 2.14 -1.84 -0.21; Ta 0.16 2.48 1.52; Ta 1.91 0.10 2.23; Ta -0.06 -2.28 1.93; Ta -0.92 0.36 2.90; Ta -0.77 0.46 -2.98; Ta 2.02 0.26 -2.46; Ta 3.07 1.20 0.02"}, "host_atoms_displaced_over_1_Å_at_the_start": {"N": 2, "Ta": 1}, "rise_in_the_cell's_pressure_on_insertion_GPa": 3.13, "estimated_change_at_a_relaxed_volume_eV": {"solution_energy": -0.21, "barrier": -0.13}, "at_the_top": {"neighbours": {"N": {"count": 2, "shortest_Å": 2.23, "mean_Å": 2.25}, "Ta": {"count": 12, "shortest_Å": 2.64, "mean_Å": 3.15}}, "charge_e": 1.08, "volume_Å³": 14.9, "moment_μB": 0.0, "atoms_near": "N 1.71 -1.35 -0.49; N -1.50 1.39 -0.99; Ta 0.55 0.46 2.54; Ta 1.38 -0.51 -2.35; Ta -2.84 0.02 -0.13; Ta 2.79 0.21 0.52; Ta -1.46 0.11 -2.70; Ta -1.55 -2.43 1.18; Ta 1.36 -2.59 1.09; Ta -0.07 2.33 -2.19; Ta -1.52 2.95 0.35; Ta -1.25 -2.80 -1.35; N -2.75 -1.32 -1.88"}, "moving_most_across_the_top": "Ta, 2.6 Å from the guest", "at_the_end": {"neighbours": {"N": {"count": 2, "shortest_Å": 2.26, "mean_Å": 2.28}, "Ta": {"count": 13, "shortest_Å": 2.64, "mean_Å": 3.18}}, "charge_e": 1.22, "volume_Å³": 14.6, "moment_μB": 0.0}, "jump_Å": 2.24, "neighbours_left_behind": 6, "other_atoms_that_moved_over_1_Å": ["Ta 3.1", "Ta 2.7", "Ta 1.9", "Ta 1.2", "Ta 1.1"], "band": [[0.0, 0.0], [0.2, 0.61], [0.5, 1.02], [0.7, 1.87], [0.6, 1.48], [1.8, 1.59], [2.2, 2.17], [2.3, 1.81], [2.3, 0.97], [2.3, 0.68], [2.2, 0.44]], "other_bands'_tops_eV": ["2.21", "2.33 (unfinished)", "6.52 (unfinished)"], "moved_with_spin": false, "rise_in_the_cell's_pressure_from_start_to_top_GPa": 0.85}}], "run_times": ["a search for paths on the learned potential PET-MAD-S 1.6 (101 atoms): 1,916 s on 16 vCPUs (Intel Xeon).", "r²SCAN relaxations and elastic bands in our DFT code, for a guest in a void, 18 runs (101 atoms): 29 to 201 s each on one H100.", "searches for saddles and their ends with a learned potential, and not DFT, 7 runs (101 atoms): 15 to 55 s each on one shared H100.", "searches for lower electronic states, and single points in r²SCAN, PBEsol and RPBE, in our DFT code, 7 runs (100 to 101 atoms): 65 to 183 s each on one H100.", "a search for paths on the learned potential PET-MAD-S 1.6, 2 runs (101 atoms): 1,439 to 1,832 s each on 4 vCPUs (AMD EPYC, Intel Xeon).", "r²SCAN relaxation of an element's crystal in our DFT code (2 atoms): 12 s on 8 vCPUs (AMD EPYC).", "PBEsol relaxation of an element's crystal in our DFT code (2 atoms): 8 s on 8 vCPUs (AMD EPYC).", "RPBE relaxation of an element's crystal in our DFT code (2 atoms): 9 s on 8 vCPUs (AMD EPYC).", "searches for lower electronic states, and single points in r²SCAN, PBEsol and RPBE, in our DFT code, 2 runs (100 atoms): 51 to 53 s each on one H200."]}